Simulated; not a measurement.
{"property": "hyperfine couplings of a paramagnetic defect, as ESR and ENDOR would see them", "host": "wurtzite GaN", "formula": "GaN", "defect": "Ca on a site of Ga next to Cd on a site of Ga", "symbol": "Ca_Ga–Cd_Ga", "charge": -1, "spin_S": "1/2", "method": "Every coupling is calculated by DFT, and not measured, in the plane-wave PAW program VASP 6.6.1 (a patched build), with the tensors as in Szász, Hornos, Marsman and Gali (Phys. Rev. B 88, 075202). Each is under its method's name: the screened hybrid HSE06; DD-PBE0, an unscreened hybrid with a share of 1/ε∞ = 0.184 of exact exchange (with ε∞ from r²SCAN in our DFT code); the meta-GGA r²SCAN; or the GGA PBEsol. With less exact exchange a trapped carrier tends to spread further. The cell has 156 sites, on r²SCAN's lattice from our DFT code, with the Γ point alone, a cutoff of 405 eV and the PAW files Ca_sv_GW, Cd_GW, Ga_d_GW and N. The starting structure and the spin came from an earlier search over sites, shapes and spins, in r²SCAN and HSE06 in our DFT code. HSE06 relaxed it at that spin, aiming at forces under 0.05 eV/Å. Each method was then made self-consistent at that one structure and spin, from HSE06's orbitals. To show the one k-point's error, which is probably smaller in the hybrids, PBEsol was also run on a 2×2×2 Monkhorst–Pack mesh. The contact term includes VASP's perturbative term for the core's polarisation at N, which VASP finds with a GGA's potential in every method. It leaves out the frozen core's polarisation at Ca, Cd and Ga. The calculation is scalar-relativistic, with no spin–orbit coupling, and so has no g shift and no orbital term. It has no vibrations either. Nuclear spins, moments and abundances are from EasySpin's table, after Stone (IAEA INDC(NDS)-0658 and 0650).", "lab_check": "For nuclei other than transition-metal guests' own, the method passed its check against 73 measured couplings of 45 centres: HSE06's median error in a coupling's size was 7%, with 65 within 30%. DD-PBE0's was 7%, r²SCAN's 10% and PBEsol's 19%. HSE06's median error in 16 measured quadrupole couplings' sizes was 8%, and 58 of 71 centres had the point group of their source's model. Signs weren't checked, and many of the measured values were read from abstracts or from others' tables. Another 8 measured centres have no finished calculation.", "known_error": "In tests in HSE06 on a few centres, the largest coupling of the atom with the most spin changed by up to 7% in a cell twice as large (5 centres, in SiC, AlN, Si₃N₄ and HfO₂), by up to 3% with a higher cutoff and finer grids (9 centres), and by under 1% when relaxed further (10). In the first two of those tests, weaker couplings changed by up to 11% and 6%. All of those were at the Γ point. For five more centres in smaller cells of InGaZnO₄, In₂O₃ and ZnO, three of them at a mean-value point, the higher cutoff and finer grids changed none by over 4%. In narrower gaps the spin reaches further, and the errors are larger: for Se⁺ in Si, in PBEsol, 512 sites on a mesh changed the nearest Si's coupling by about 20%, and a weaker one by over a factor of two. Each PAW file was tested on a few small radicals or free ions, against all-electron X2C in PySCF in the same functional, with the coupling's operator by our own code. Each isotope below has VASP's error in a for the worst test with s-like spin, and for the worst with pure p or d spin, whose a comes from polarisation alone, where there was such a test. Those errors are percentages of the all-electron HSE06 value, and a positive one lies on the side away from zero. With p or d spin, much of r²SCAN's and PBEsol's difference from HSE06 in a is this error in the core's treatment, so b and the atoms' spins compare the functionals more fairly. The field gradients weren't tested in that way. Quadrupole couplings of B, Zn, Ga, Ge and In may be somewhat off. Searching 61 defects again, with three times the random moves, found a lower state at 7 of their 183 stable charges (4%).", "definitions": "Couplings are for H = S·A·I, with the state's whole spin S, and include the sign of the isotope's magnetic moment. The isotropic part a is the contact term. The axial part b is half of the dipolar principal value of largest size, so an axial tensor has a + 2b along its axis and a − b across it. At g = 2, 28.0 MHz splits a line by 1 mT. Vzz is the electric field gradient's principal value of largest size, and η is |Vxx − Vyy|/|Vzz|. In the methods other than HSE06, b and Vzz are from the principal values whose axes lie nearest to HSE06's. An atom's spin is the net spin, in electrons, of all the space that is nearer to it than to any other atom, so a vacancy's is shared among its neighbours. The parts by angular momentum are those within its PAW sphere, which misses much of a diffuse orbital and can take in some of a neighbour's. Places are in Å from the defect's middle. They and the axes are in the Cartesian frame of the primitive cell below. A small v is a vacancy.", "structure_in_HSE06": {"in_words": "One Cd lies on a 4-fold site of Ga, with 4 N at 2.15 to 2.18 Å. One Ca lies on a 4-fold site of Ga, with 4 N at 2.21 to 2.25 Å. Those two atoms are 3.13 Å apart.", "atoms_as_element_x_y_z_spin": ["Cd 0.78 0.44 -1.28 0.02", "Ca -0.78 -0.44 1.28 0.03", "N -1.02 -0.59 -1.84 0.01", "N 0.79 2.51 -1.89 0.04", "N 2.57 -0.58 -1.89 0.04", "N 1.13 0.64 0.86 0.75", "N -0.82 -2.57 0.68 0.01", "N -2.64 0.58 0.68 0.01", "N -0.80 -0.47 3.53 0.00"]}, "spin_on_all_atoms_by_element": {"HSE06": {"Ca": 0.04, "Cd": 0.02, "Ga": -0.01, "N": 0.96}, "DD-PBE0": {"Ca": 0.03, "Cd": 0.02, "Ga": -0.01, "N": 0.96}, "r²SCAN": {"Ca": 0.03, "Cd": 0.02, "Ga": -0.02, "N": 0.96}, "PBEsol": {"Ca": 0.03, "Cd": 0.03, "Ga": 0.0, "N": 0.94}, "PBEsol on the mesh": {"Ca": 0.03, "Cd": 0.03, "Ga": 0.01, "N": 0.93}}, "isotopes": {"¹¹¹Cd": {"I": "1/2", "γ/2π_MHz/T": -9.069, "natural_abundance_percent": 12.8, "tests_on_radicals": {"with s-like spin": {"all_electron_a_in_HSE06_MHz": -3658, "VASP's_error_percent": {"HSE06": -2, "r²SCAN": -4, "PBEsol": 2}}, "VASP's_error_in_b_in_HSE06_percent": 3}}, "⁴³Ca": {"I": "7/2", "γ/2π_MHz/T": -2.869, "Q_barn": -0.0408, "natural_abundance_percent": 0.135, "tests_on_radicals": {"with s-like spin": {"all_electron_a_in_HSE06_MHz": -299, "VASP's_error_percent": {"HSE06": 2, "r²SCAN": 3, "PBEsol": 3}}, "VASP's_error_in_b_in_HSE06_percent": -3}}, "⁶⁹Ga": {"I": "3/2", "γ/2π_MHz/T": 10.248, "Q_barn": 0.171, "natural_abundance_percent": 60.108, "tests_on_radicals": {"with s-like spin": {"all_electron_a_in_HSE06_MHz": 1783, "VASP's_error_percent": {"HSE06": -1, "r²SCAN": -3, "PBEsol": 0}}, "with pure p spin": {"all_electron_a_in_HSE06_MHz": -310, "VASP's_error_percent": {"HSE06": 22, "r²SCAN": 31, "PBEsol": 5}}, "VASP's_error_in_b_in_HSE06_percent": -2}}, "¹⁴N": {"I": "1", "γ/2π_MHz/T": 3.078, "Q_barn": 0.02044, "natural_abundance_percent": 99.632, "tests_on_radicals": {"with s-like spin": {"all_electron_a_in_HSE06_MHz": 127, "VASP's_error_percent": {"HSE06": 2, "r²SCAN": 13, "PBEsol": 5}}, "with pure p spin": {"all_electron_a_in_HSE06_MHz": 26.2, "VASP's_error_percent": {"HSE06": 6, "r²SCAN": 67, "PBEsol": 22}}, "VASP's_error_in_b_in_HSE06_percent": 3}}}, "about_the_shells": "No symmetry was imposed on the runs. The approximate point group has those of the crystal's operations that keep the nearby atoms within 0.07 Å (0.2 Å in a flexible network, if its bonds match), and the main spins and their couplings within 15%, in HSE06 or on a mesh if one was run. Spins and tensors are averaged over it, since the supercell and its k-point often have less symmetry than the defect. Where they split like nuclei by more than that, the group found is too low. A shell is the nuclei of one element that lie about as far from the defect's middle and whose principal values match within about 5% of the largest, by symmetry or by chance. Its values are their mean, and its place, neighbours and axis are those of one of them. Only the defect's own atoms, those with the most spin and the most strongly coupled are given, and none that lies nearly as close to the defect's image in the next cell. The values are for one frozen structure, whose spin can be gathered on fewer atoms than ESR finds. A real centre that hops or tunnels between like distortions shows their average, and one on another of the host's sites may differ.", "approximate_point_group": "Cs", "shells": [{"nucleus": "¹¹¹Cd", "count": 1, "role": "the defect's own", "place_Å": "0.78 0.44 -1.28", "from_the_nearest_atom_with_the_most_spin_Å": 2.18, "neighbours": "4 N at 2.15 to 2.18 Å", "spin_on_each_atom": {"HSE06": 0.016, "DD-PBE0": 0.019, "r²SCAN": 0.022, "PBEsol": 0.029, "PBEsol on the mesh": 0.031}, "spin_in_its_sphere_in_HSE06": {"s": -0.007, "d": 0.025, "f": 0.002}, "isotropic_a_MHz": {"HSE06": 183, "DD-PBE0": 188, "r²SCAN": 191, "PBEsol": 142, "PBEsol on the mesh": 146}, "axial_b_MHz": {"HSE06": -13.4, "DD-PBE0": -13.3, "r²SCAN": -11.4, "PBEsol": -7.35, "PBEsol on the mesh": -7.95}, "principal_values_in_HSE06_MHz": [196, 196, 156], "axis_of_b_in_HSE06": "0.30 0.17 0.94"}, {"nucleus": "⁴³Ca", "count": 1, "role": "the defect's own", "place_Å": "-0.78 -0.44 1.28", "from_the_nearest_atom_with_the_most_spin_Å": 2.24, "neighbours": "4 N at 2.21 to 2.25 Å", "spin_on_each_atom": {"HSE06": 0.035, "DD-PBE0": 0.034, "r²SCAN": 0.031, "PBEsol": 0.03, "PBEsol on the mesh": 0.03}, "spin_in_its_sphere_in_HSE06": {"s": 0.005, "p": 0.009, "d": 0.022}, "isotropic_a_MHz": {"HSE06": -13.8, "DD-PBE0": -9.99, "r²SCAN": -7.93, "PBEsol": 0.32, "PBEsol on the mesh": 0.39}, "axial_b_MHz": {"HSE06": -5.59, "DD-PBE0": -5.43, "r²SCAN": -5.2, "PBEsol": -4.58, "PBEsol on the mesh": -4.83}, "principal_values_in_HSE06_MHz": [-25.0, -8.3, -8.19], "axis_of_b_in_HSE06": "0.87 0.50 0.00", "quadrupole_coupling_eQVzz/h_MHz": {"HSE06": -2.46, "DD-PBE0": -2.28, "r²SCAN": -1.94, "PBEsol": -1.54, "PBEsol on the mesh": -1.56}, "η_in_HSE06": 0.68}, {"nucleus": "⁶⁹Ga", "count": 2, "place_Å": "0.83 2.42 1.47", "from_the_nearest_atom_with_the_most_spin_Å": 1.9, "neighbours": "4 N at 1.90 to 1.94 Å", "spin_on_each_atom": {"HSE06": -0.006, "DD-PBE0": -0.005, "r²SCAN": -0.006, "PBEsol": -0.001, "PBEsol on the mesh": -0.001}, "spin_in_its_sphere_in_HSE06": {"s": -0.005, "p": -0.012, "d": 0.009}, "isotropic_a_MHz": {"HSE06": -93.8, "DD-PBE0": -87.7, "r²SCAN": -87.7, "PBEsol": -62.6, "PBEsol on the mesh": -62.5}, "axial_b_MHz": {"HSE06": -1.16, "DD-PBE0": -1.26, "r²SCAN": -1.65, "PBEsol": -1.52, "PBEsol on the mesh": -1.53}, "principal_values_in_HSE06_MHz": [-96.1, -93.7, -91.5], "quadrupole_coupling_eQVzz/h_MHz": {"HSE06": 11.5, "DD-PBE0": 11.0, "r²SCAN": 10.3, "PBEsol": 9.26, "PBEsol on the mesh": 9.34}, "η_in_HSE06": 0.53}, {"nucleus": "¹⁴N", "count": 1, "role": "the one with the most spin in HSE06", "place_Å": "1.13 0.64 0.86", "neighbours": "2 Ga at 1.90 Å, 1 Cd at 2.18 Å and 1 Ca at 2.24 Å", "spin_on_each_atom": {"HSE06": 0.753, "DD-PBE0": 0.709, "r²SCAN": 0.656, "PBEsol": 0.484, "PBEsol on the mesh": 0.498}, "spin_in_its_sphere_in_HSE06": {"s": 0.019, "p": 0.494}, "isotropic_a_MHz": {"HSE06": 25.5, "DD-PBE0": 22.7, "r²SCAN": 43.4, "PBEsol": 14.4, "PBEsol on the mesh": 14.5}, "core's_part_of_a_in_HSE06_MHz": -35.8, "axial_b_MHz": {"HSE06": 35.2, "DD-PBE0": 33.4, "r²SCAN": 31.5, "PBEsol": 22.5, "PBEsol on the mesh": 23.1}, "principal_values_in_HSE06_MHz": [95.9, -9.97, -9.52], "axis_of_b_in_HSE06": "0.70 0.41 -0.58", "quadrupole_coupling_eQVzz/h_MHz": {"HSE06": 4.48, "DD-PBE0": 4.13, "r²SCAN": 3.61, "PBEsol": 2.05, "PBEsol on the mesh": 2.2}, "η_in_HSE06": 0.4}, {"nucleus": "⁶⁹Ga", "count": 2, "place_Å": "4.01 0.44 -1.19", "from_the_nearest_atom_with_the_most_spin_Å": 3.55, "neighbours": "4 N at 1.90 to 1.96 Å", "spin_on_each_atom": {"HSE06": -0.002, "DD-PBE0": -0.002, "r²SCAN": -0.002, "PBEsol": -0.001, "PBEsol on the mesh": -0.001}, "spin_in_its_sphere_in_HSE06": {"p": -0.001}, "isotropic_a_MHz": {"HSE06": -8.95, "DD-PBE0": -10.3, "r²SCAN": -14.0, "PBEsol": -15.2, "PBEsol on the mesh": -14.7}, "axial_b_MHz": {"HSE06": 0.36, "DD-PBE0": 0.35, "r²SCAN": 0.36, "PBEsol": 0.19, "PBEsol on the mesh": 0.42}, "principal_values_in_HSE06_MHz": [-9.4, -9.23, -8.23], "axis_of_b_in_HSE06": "0.83 -0.03 -0.56", "quadrupole_coupling_eQVzz/h_MHz": {"HSE06": -12.3, "DD-PBE0": -12.0, "r²SCAN": -11.7, "PBEsol": -11.3, "PBEsol on the mesh": -11.3}, "η_in_HSE06": 0.69}, {"nucleus": "⁶⁹Ga", "count": 1, "place_Å": "3.98 2.29 1.41", "from_the_nearest_atom_with_the_most_spin_Å": 3.34, "neighbours": "4 N at 1.94 to 1.96 Å", "spin_on_each_atom": {"HSE06": -0.002, "DD-PBE0": -0.002, "r²SCAN": -0.002, "PBEsol": -0.001, "PBEsol on the mesh": -0.001}, "spin_in_its_sphere_in_HSE06": {"p": -0.001}, "isotropic_a_MHz": {"HSE06": -7.41, "DD-PBE0": -7.58, "r²SCAN": -9.16, "PBEsol": -9.24, "PBEsol on the mesh": -8.68}, "axial_b_MHz": {"HSE06": 0.47, "DD-PBE0": 0.46, "r²SCAN": 0.49, "PBEsol": 0.42, "PBEsol on the mesh": 0.41}, "principal_values_in_HSE06_MHz": [-8.08, -7.66, -6.47], "axis_of_b_in_HSE06": "0.84 0.49 0.22", "quadrupole_coupling_eQVzz/h_MHz": {"HSE06": 4.02, "DD-PBE0": 3.99, "r²SCAN": 3.96, "PBEsol": 3.8, "PBEsol on the mesh": 3.89}, "η_in_HSE06": 0.43}, {"nucleus": "¹⁴N", "count": 2, "place_Å": "4.04 0.46 0.77", "from_the_nearest_atom_with_the_most_spin_Å": 2.91, "neighbours": "4 Ga at 1.93 to 1.96 Å", "spin_on_each_atom": {"HSE06": 0.037, "DD-PBE0": 0.038, "r²SCAN": 0.04, "PBEsol": 0.042, "PBEsol on the mesh": 0.04}, "spin_in_its_sphere_in_HSE06": {"s": 0.002, "p": 0.028}, "isotropic_a_MHz": {"HSE06": 2.81, "DD-PBE0": 2.32, "r²SCAN": 3.04, "PBEsol": 1.47, "PBEsol on the mesh": 1.61}, "core's_part_of_a_in_HSE06_MHz": -2.09, "axial_b_MHz": {"HSE06": 2.19, "DD-PBE0": 2.25, "r²SCAN": 2.33, "PBEsol": 2.29, "PBEsol on the mesh": 2.17}, "principal_values_in_HSE06_MHz": [7.18, 0.63, 0.61], "axis_of_b_in_HSE06": "0.99 0.10 -0.10", "quadrupole_coupling_eQVzz/h_MHz": {"HSE06": 0.29, "DD-PBE0": 0.3, "r²SCAN": 0.31, "PBEsol": 0.32, "PBEsol on the mesh": 0.32}, "η_in_HSE06": 0.63}, {"nucleus": "¹⁴N", "count": 2, "place_Å": "2.57 -0.58 -1.89", "from_the_nearest_atom_with_the_most_spin_Å": 3.34, "neighbours": "3 Ga at 1.90 to 1.91 Å and 1 Cd at 2.16 Å", "spin_on_each_atom": {"HSE06": 0.035, "DD-PBE0": 0.042, "r²SCAN": 0.05, "PBEsol": 0.06, "PBEsol on the mesh": 0.062}, "spin_in_its_sphere_in_HSE06": {"s": 0.001, "p": 0.026}, "isotropic_a_MHz": {"HSE06": 2.08, "DD-PBE0": 1.99, "r²SCAN": 3.4, "PBEsol": 1.97, "PBEsol on the mesh": 2.03}, "core's_part_of_a_in_HSE06_MHz": -1.96, "axial_b_MHz": {"HSE06": 2.03, "DD-PBE0": 2.36, "r²SCAN": 2.73, "PBEsol": 3.06, "PBEsol on the mesh": 3.14}, "principal_values_in_HSE06_MHz": [6.13, 0.08, 0.02], "axis_of_b_in_HSE06": "0.75 -0.37 -0.54", "quadrupole_coupling_eQVzz/h_MHz": {"HSE06": -0.7, "DD-PBE0": -0.66, "r²SCAN": -0.67, "PBEsol": -0.62, "PBEsol on the mesh": -0.57}, "η_in_HSE06": 0.25}], "agreement_between_methods": {"about": "Each is against HSE06. The overlap is 1 − Σ|s − s′|/Σ(|s| + |s′|) over all atoms, and is 1 where their spins are the same. The counts and the mean are over the shells above that have a principal value of 5 MHz or more in HSE06, and the mean is of the changes' sizes, in the principal value whose axis lies nearest to that of HSE06's largest.", "DD-PBE0": {"overlap_of_the_atoms'_spins": 0.96, "shells_with_the_same_sign_of_a": "8 of 8", "same_strongest_shell": true, "mean_change_in_the_largest_principal_value_percent": 8}, "r²SCAN": {"overlap_of_the_atoms'_spins": 0.9, "shells_with_the_same_sign_of_a": "8 of 8", "same_strongest_shell": true, "mean_change_in_the_largest_principal_value_percent": 22}, "PBEsol": {"overlap_of_the_atoms'_spins": 0.74, "shells_with_the_same_sign_of_a": "7 of 8", "same_strongest_shell": true, "mean_change_in_the_largest_principal_value_percent": 38}}, "host_crystal": {"space_group": "P6_3mc", "primitive_cell_Å": ["3.1839 0.0000 0.0000", "-1.5920 2.7574 0.0000", "0.0000 0.0000 5.1846"], "supercell_matrix": [[3, -1, 1], [-2, -3, 2], [1, -2, -2]], "nearest_image_Å": 12.6}, "run_times": ["a rough start in PBEsol or PBEsol+U, an HSE06 relaxation, and the couplings in HSE06 and then in the three other methods, and in PBEsol on a mesh, in VASP (156 atoms): 6,019 s on 32 vCPUs (AMD EPYC)."]}